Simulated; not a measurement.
{"formula": "In4AsP3", "space_group": "Amm2", "property": "point defect", "of": {"defect": "N on P's site", "site": ["P", "4d", 0, 0.2493, 0.6208]}, "method": {"name": "HSE06 supercell at one k-point, with the atoms held where r²SCAN+rVV10 left them after a search in PBEsol, and corrected for its size", "program": "VASP 6.6.1, with our DFT code for the band gap and the permittivities, and pydefect 0.10.1 for the correction", "known_error": "This sort of defect wasn't checked systematically, but donors' levels deeper than 0.1 eV were 0.3 eV from measured ones on average, and anion vacancies' 0.5 eV."}, "notes": ["Charges from +2 to −2 were calculated, in a supercell of 48 atoms whose images lie 11.1 Å apart. There, at one mean-value k-point, away from Γ, VASP relaxed 16 defect structures with PBEsol, and then, with r²SCAN+rVV10, the best at each charge that the defect held. A relaxation stops, often at its first step in the second functional, once it is predicted to gain under 4 meV more in the first or 8 meV in the second, and that gain is counted. One that runs out of steps may have up to 50 meV left. The size correction (after Kumagai and Oba) uses a static permittivity of 13.1 to 13.2 by axis. Of two sites it is on the one that is lowest at a charge of 0, by 0.06 eV in PBEsol. Its other charges were started only there, and on another site its levels may differ.", "An electron that might trap itself beside it wasn't sought. Only the nearest neighbours are listed, so longer bonds may be left out."], "caution": "The crystal's structure or ground state is in some doubt; see the notes after the results.", "structure": {"cell": {"a": 4.195, "b": 8.392, "c": 11.87}, "sites": [["In", "2a", 0, 0, 0], ["In", "2a", 0, 0, 0.4955], ["In", "4e", 0.5, 0.2456, 0.2438], ["As", "2b", 0.5, 0, 0.8704], ["P", "2b", 0.5, 0, 0.371], ["P", "4d", 0, 0.2493, 0.6208]], "relaxed_in": "r²SCAN+rVV10", "starting_structure": "a calculated one from the Materials Project"}, "values": {"host_band_gap_eV": 1.1, "stable_charges": [0], "transition_levels": []}, "ground_state": {"method": "r²SCAN+rVV10", "program": "our DFT code", "energy_above_hull_meV_per_atom": 4, "magnetic_order": "none"}, "notes_on_the_results": {"notes": ["VASP then ran HSE06 on two of the defect's structures and on the perfect cell, with the atoms held. Those are the states that were stable in r²SCAN or might become so, and the hybrid hasn't tested any other charge. The valence-band top is the perfect cell's highest level, moved by r²SCAN's step from its k-point to the true top, and the gap of 1.1 eV is HSE06's by our DFT code.", "The defect is neutral at every Fermi level, with no level found in the gap. No positive state was found to be stable in the gap. No negative state was found to be stable in the gap.", "Counting from the valence-band top, the study from r²SCAN+rVV10's energies, in the same gap, has no level in the gap.", "At a charge of 0, it has 4 In at 2.25 Å, where P had 4 In at 2.56 Å.", "The remaining notes are on the crystal's structure and ground state.", "At its size, the gap in r²SCAN+rVV10 is typically 20 to 40% too narrow, by our tests, and can be under half the real one."]}, "run_times": {"this_property": ["Our DFT code, r²SCAN single point, 2 runs (8 atoms): 9 s (54 k-points) and 14 s (225 k-points) on 4 vCPUs (AMD EPYC).", "Our DFT code, r²SCAN single point with band energies (8 atoms, 120 k-points, bands at 124 k-points): 11 s on 16 vCPUs (AMD EPYC).", "Our DFT code, r²SCAN single point with band energies, 2 runs (8 atoms, bands at 4 k-points): 7 s (96 k-points) and 10 s (120 k-points) on 4 vCPUs (AMD EPYC).", "Our DFT code, HSE06 single point with band energies (8 atoms, 105 k-points, bands at 1 k-point): 61 s on 16 vCPUs (AMD EPYC).", "Our DFT code, r²SCAN DFPT Γ-point phonons, permittivity and Born charges with their ground state (8 atoms, 225 k-points, further k-points of its own for the field's response): 78 s on 16 vCPUs (AMD EPYC).", "pydefect, finite-size charge corrections, 18 runs: 2 to 3 s each on 4 vCPUs (AMD EPYC), summing to 42 s.", "Its runs, timed or not, include those on the perfect crystal, and the semilocal search for the defect's structures."]}}